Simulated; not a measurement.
{"formula": "AgIrTe2", "space_group": "R-3m", "property": "band gap", "method": {"name": "HSE06, without phonons or spin–orbit coupling, but for the values that name the coupling", "program": "dft", "known_error": "In our tests on nine compounds of Pd, Pt or Ir without moments, none an oxide, fluoride or chloride, HSE06 missed the measured gap by 0.3 eV on average, either way."}, "notes": ["In our tests on eight semiconductors of Ru or Ir, HSE06's gaps were 0.3 eV wider than measured on average, and r²SCAN's were the nearer in six.", "HSE06's band edges were sought on its k-mesh, at points where the ground state's bands lie at or near their edges, and where its own levels pointed to a narrower gap. So a place that symmetry doesn't fix is usually taken from those bands, and is only rough.", "The change that spin–orbit coupling makes to the gap is from HSE06 made self-consistent with it.", "Coordinates of k are in the reciprocal axes of the conventional cell."], "values": {"band_gap_eV": 0.7, "gap_type": "indirect", "valence_top_at": "zone-boundary point k = (0, 0, 1.5)", "conduction_bottom_at": "near k = (0, 0.31, 0.85)", "least_direct_gap_eV": 1.67, "least_direct_gap_at": "near k = (0.02, 0.26, 0.84)", "band_gap_with_spin_orbit_eV": 0.33, "least_direct_gap_with_spin_orbit_eV": 1.47}, "structure": {"cell": {"a": 3.979, "c": 23.842}, "sites": [["Ag", "3a", 0, 0, 0], ["Ir", "3b", 0, 0, 0.5], ["Te", "6c", 0, 0, 0.1111]], "relaxed_in": "r²SCAN+rVV10", "starting_structure": "a calculated one from the Alexandria database"}, "ground_state": {"method": "r²SCAN+rVV10", "program": "dft", "energy_above_hull_meV_per_atom": 154, "band_gap_eV": 0.34, "band_gap_with_spin_orbit_eV": 0.0, "magnetic_order": "none"}, "run_times": {"this_property": ["HSE06 single point with band energies, 2 runs (4 atoms, bands at 3 k-points): 8 s (49 k-points) and 14 s (196 k-points) on 16 vCPUs (AMD EPYC).", "HSE06 single point (4 atoms, 196 k-points): 8 s on 16 vCPUs (AMD EPYC).", "HSE06+SOC single point with band energies (4 atoms, 49 k-points, bands at 3 k-points): 34 s on 16 vCPUs (AMD EPYC).", "Together these used 17 vCPU-minutes."]}}